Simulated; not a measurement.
{"step": "SiHI* → SiH* + I*", "face": "NiSi(111)", "about": "Part of a network of reactions for the thermal atomic layer deposition of NiSi on itself. The slab was cut from the crystal at rev-vdW-DF2's lattice (a = 5.156, b = 3.364, c = 5.600 Å), and is 8.2 Å thick, with its lowest 57% of atoms held and Ni and Si outermost. In rev-vdW-DF2 it had the lowest surface energy, by only 1 to 3%, of 39 endings of 9 low-index faces that aren't polar, each in its smallest cell, at chemical potentials midway between those of the film's equilibria with its two neighbouring solids. In rev-vdW-DF2's tests of this slab with Cl, CO and an adatom, a finer k-mesh than the energies' moved an energy of adsorption by up to 0.01 eV (0.8%), a wider cell (where the site was the same) by 0.009 eV (0.7%), and more held layers by 0.03 eV (2.3%), where the percentages are of those energies' mean size.", "method": "Plane-wave PAW DFT in our DFT code. rev-vdW-DF2 made the structures and vibrations, from starts that learned potentials proposed, and r²SCAN+rVV10, optB88-vdW and RPBE are single points on those structures. optB88-vdW is close kin to rev-vdW-DF2, so their agreement shows little, and RPBE has no dispersion, so it binds large fragments too weakly. A star marks what is adsorbed. Each fragment is alone in its cell on a clean face, where a film that grows is crowded and rough. Energies are electronic, with no zero-point energy unless they say so. The slab is Ni42Si48, with its lowest 51 atoms held, in a cell of 1.16 nm² by 25 Å, with a dipole correction. Its k-mesh is 2×2 shifted for structures and 3×3 shifted for energies, which are extrapolated from a Gaussian smearing of 0.2 eV. Each energy had a search for lower electronic states. rev-vdW-DF2's also tested for a magnet, and the other methods have spin only where it found one. Wavenumbers are with the slab held still, so by the reduced mass the stretch of a bond to one of its atoms is too low, by up to about half where that atom is much the lighter. Reactants and products are each at their lowest found, and apart, from runs that aren't among those timed here. Atoms count as bonded within 1.22 times the sum of their covalent radii plus 0.1 Å, and hollows of different stacking aren't told apart.", "search": "The learned potential PET-MAD began 18 scans and 40 guesses with the bonds half made, and refined the lowest, which it also tried at 24 other places. Another learned potential climbed from 32 copies of the lowest tops. DFT tried 3 of the lowest paths, and a lower one may exist. Moves between sites and conformers are taken to be faster than the step. One calculator jumped between all these structures, which is the likely cause of any warning on its trajectory's energy.", "known_errors": ["Against 15 barriers of small molecules on Ru, Rh, Ir and NiAl, derived from measurements (three are those of functionals that match molecular beams, one of them RPBE), the mean absolute error was 0.41 eV (46% of the mean size) in rev-vdW-DF2, 0.50 (55%) in r²SCAN+rVV10, 0.35 (39%) in optB88-vdW and 0.16 (18%) in RPBE. On average rev-vdW-DF2 put the 7 from the gas 0.56 eV (77%) too low, the 5 splittings on the surface 0.29 eV (31%) too low and the 3 recombinations 0.28 eV (22%) too high. In rev-vdW-DF2, 29 differences between them of over 0.2 eV (0.87 on average) were 58% off, and 86% had the right sign. So rev-vdW-DF2 missed our pass mark (0.2 eV and 25%, with differences under 50% off and 85% right in sign). RPBE met it. Trends between faces are barely tested. No measured case had a halogen, a precursor or a large ligand, or was on Mo or a silicide.", "A random 162 steps were searched again on PET-MAD alone, about three times as hard and from another seed. In rev-vdW-DF2 its top was over 0.1 eV lower (about 14% of a typical barrier) in 24, and that much higher in 11. Only 10 of the lower ones were converged saddles that lead to the products, and those were at most 0.5 eV lower.", "As a test of the program alone, VASP made r²SCAN+rVV10 single points on the same structures for 1099 steps of smaller fragments without spin. Its barriers differed from our DFT code's by a mean 0.004 eV (0.6% of their mean size), and by at most 0.03."], "outcome": "The top is a saddle that was converged on DFT's forces, with a negative curvature along its mode. DFT relaxations from its two sides gave the structures before and after it. Those could stop at 0.05 eV/Å, so either may be a shelf and no true minimum.", "top_above_the_reactants_eV": {"rev-vdW-DF2": 0.34, "r²SCAN+rVV10": 0.36, "optB88-vdW": 0.41, "RPBE": 0.46, "range": "0.12 eV, 31% of their mean size (0.07 eV without RPBE)"}, "reaction_energy_eV": {"rev-vdW-DF2": -0.93, "r²SCAN+rVV10": -1.16, "optB88-vdW": -0.82, "RPBE": -0.89, "range": "0.34 eV, 36% of their mean size (0.34 eV without RPBE)", "signs": "agree"}, "rates": {"about": "By transition-state theory, at kT/h over the highest in free energy of the top and the two sides, with no tunnelling, diffusion or count of equivalent paths. Where two fragments meet, a constant is per site, and is to be multiplied by both coverages. The adsorbate's atoms vibrate harmonically on a rigid slab, with imaginary modes and those under 50 cm⁻¹ raised to that, which understates the entropy of what is loosely bound.", "°C": [200, 300, 400], "forward": {"rev-vdW-DF2_zero_point_change_to_the_top_eV": -0.03, "rev-vdW-DF2_prefactor_over_the_top_at_300_°C_per_s": "4.9e+12", "log10_rate_constant_per_s": {"rev-vdW-DF2": [9.3, 9.9, 10.3], "r²SCAN+rVV10": [9.1, 9.8, 10.2], "optB88-vdW": [8.6, 9.3, 9.8], "RPBE": [8.0, 8.9, 9.5], "range": [1.3, 1.0, 0.8], "range_without_RPBE": [0.7, 0.6, 0.5]}}, "backward": {"rev-vdW-DF2_zero_point_change_to_the_top_eV": -0.02, "rev-vdW-DF2_prefactor_over_the_top_at_300_°C_per_s": "6.8e+12", "log10_rate_constant_per_s": {"rev-vdW-DF2": [-0.6, 1.8, 3.5], "r²SCAN+rVV10": [-3.2, -0.3, 1.6], "optB88-vdW": [-0.1, 2.2, 3.8], "RPBE": [-1.4, 1.1, 2.9], "range": [3.1, 2.5, 2.2], "range_without_RPBE": [3.1, 2.5, 2.2]}}}, "in_rev-vdW-DF2": {"apart": {"SiHI*": "Si to 2 Si", "I*": "I to 1 Si", "SiH*": "Si to 2 Ni and 3 Si"}, "along_the_path": {"before": {"eV_against_the_top_on_the_structures_mesh": -0.28, "parting_Si1–I3_Å": 2.49, "bonded": "Si to 2 Si"}, "top": {"eV_against_the_top_on_the_structures_mesh": 0.0, "parting_Si1–I3_Å": 2.9, "bonded": "Si to 2 Si; I to 1 Ni and 1 Si"}, "after": {"eV_against_the_top_on_the_structures_mesh": -0.72, "parting_Si1–I3_Å": 4.26, "bonded": "Si to 2 Ni and 3 Si; I to 1 Ni and 1 Si"}}, "at_the_top": {"bonds_to_the_slab_Å": {"Si1–Si(s)": [2.31, 2.36], "I3–Ni(s)": [2.8], "I3–Si(s)": [3.11]}, "own_bonds_Å": {"Si1–H2": 1.5, "Si1–I3": 2.9}, "bader_charge_e": -0.25, "bader_charges_e": {"Si1": 0.67, "H2": -0.61, "I3": -0.31}, "work_function_eV": {"clean": 4.92, "with_it": 4.83}, "d_band_centre_of_the_bonded_atoms_when_clean_eV": -2.02, "largest_move_of_a_slab_atom_Å": 0.18, "wavenumbers_cm-1": "118i 29 45 99 275 295 452 553 2072", "structure_Å": "Si1 0.00 0.00 1.31; H2 -0.35 0.86 2.49; I3 1.38 -2.28 2.45; Si(s) -1.36 -1.23 -0.18; Si(s) 1.85 -0.09 -0.07; Si(s) 0.26 -3.12 -0.34; Ni(s) 2.44 -2.38 -0.14"}}, "run_times": ["a search for a fragment's poses with the learned potential PET-MAD (93 atoms): 231 s on 16 vCPUs (AMD EPYC).", "a search for a step's saddles with the learned potential PET-MAD (93 atoms): 734 s on 16 vCPUs (Intel Xeon).", "rev-vdW-DF2 search for a saddle and its ends in our DFT code, with the learned potential PET-MAD choosing the steps, 2 runs (93 atoms): 610 to 828 s each on 16 vCPUs (AMD EPYC).", "rev-vdW-DF2 relaxation of a slab in our DFT code (90 atoms): 40 s on 16 vCPUs (AMD EPYC).", "rev-vdW-DF2 single point on a slab in our DFT code, with a search for lower electronic states, 3 runs (90 to 93 atoms): 27 to 421 s each on 16 vCPUs (AMD EPYC).", "r²SCAN+rVV10 single point on a slab in our DFT code, with a search for lower electronic states, 2 runs (90 to 93 atoms): 126 to 214 s each on 16 vCPUs (AMD EPYC).", "optB88-vdW single point on a slab in our DFT code, with a search for lower electronic states, 2 runs (90 to 93 atoms): 44 to 66 s each on 16 vCPUs (AMD EPYC).", "RPBE single point on a slab in our DFT code, with a search for lower electronic states, 2 runs (90 to 93 atoms): 29 to 75 s each on 16 vCPUs (AMD EPYC).", "searches for saddles and their ends with a learned potential, and not DFT (93 atoms): 23 s on one shared H100.", "rev-vdW-DF2 force constants of an adsorbate by finite differences in our DFT code (93 atoms): 299 s on 16 vCPUs (AMD EPYC)."]}